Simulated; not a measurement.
{"formula": "La3Ga4AmO12", "space_group": "Pm", "property": "relaxed structure and formation energy", "method": {"name": "r²SCAN", "program": "dft", "known_error": "On compounds of Pa to Cm in our tests, with or without rVV10, it missed over 50 measured formation enthalpies by 0.07 to 0.08 eV per atom and 147 volumes by 2.2% on average."}, "notes": ["DFT took every step of the relaxation. No distortion of lower symmetry was looked for, except any that an order of spins or orbitals brings, so the crystal may be unstable against one.", "The values with spin–orbit coupling rest on a further run, with no atom moved and the spins started along c. All the others leave it out. With Pa to Cm we haven't tested the coupling's effect on the formation energy against measurement, and it can differ much between functionals and between programs.", "The hull is built from a list of measured and predicted phases of these elements, in the same method. Most of those were relaxed by a learned potential and then loosely by DFT, which in a few left the potential's cell as it was.", "In our tests the cohesive energies of Th to Cm missed by up to 1 eV per atom.", "The density takes Am's mass number as 243.", "A label such as La1 counts that element's sites, in the structure's order.", "Nearly all the compounds of Am from which the hull is built are copies of like elements' compounds, so a missing competing phase is likelier than usual.", "A partly filled 5f shell has several states in r²SCAN, and a calculation can end in one that is up to 0.1 eV per atom above the lowest, with another gap and another ranking of the magnetic orders. In our tests against measurement, r²SCAN bound trivalent americium too weakly, by about 0.8 eV for each Am atom, and tetravalent by 0.4. So it can make americium divalent where it really isn't.", "The moments on americium are the spins alone, without the orbital moment. In trivalent americium, the usual kind, the orbital moment cancels the spin, so americium may really have no moment.", "Americium has no stable isotope, so this crystal is radioactive.", "With spin–orbit coupling a gap in r²SCAN is usually too narrow, so it needn't be nearer the real one than the gap without.", "r²SCAN can choose the wrong magnetic order, or give one to a crystal that really has none."], "caution": "Some of these results are doubtful; see the notes after them.", "structure": {"cell": {"a": 5.498, "b": 7.79, "c": 5.488, "beta": 90.41}, "sites": [["La", "1a", 0, 0, 0], ["La", "1a", 0.4976, 0, 0.4887], ["La", "1b", 0.553, 0.5, 0.4991], ["Ga", "2c", 0.0258, 0.2515, 0.4942], ["Ga", "2c", 0.528, 0.2514, 0.9946], ["Am", "1b", 0.06, 0.5, 0.9896], ["O", "1a", 0.0372, 0, 0.5599], ["O", "1a", 0.5363, 0, 0.9276], ["O", "1b", 0.013, 0.5, 0.4176], ["O", "1b", 0.5136, 0.5, 0.0598], ["O", "2c", 0.2416, 0.2187, 0.2102], ["O", "2c", 0.3094, 0.2868, 0.7123], ["O", "2c", 0.741, 0.2129, 0.2796], ["O", "2c", 0.8153, 0.2889, 0.7819]], "relaxed_in": "r²SCAN", "before_relaxation": {"source": "a guess, made by putting other elements into another crystal's structure, with its cell estimated from like compounds, by learned potentials and a fit to DFT's volumes", "space_group": "Pm", "cell": {"a": 5.484, "b": 7.759, "c": 5.489, "beta": 90.1}, "sites": [["La", "1a", 0, 0, 0], ["La", "1a", 0.4977, 0, 0.485], ["La", "1b", 0.5521, 0.5, 0.5], ["Ga", "2c", 0.0249, 0.2513, 0.4929], ["Ga", "2c", 0.527, 0.251, 0.9935], ["Am", "1b", 0.0601, 0.5, 0.9838], ["O", "1a", 0.0374, 0, 0.5691], ["O", "1a", 0.5376, 0, 0.9165], ["O", "1b", 0.0127, 0.5, 0.4098], ["O", "1b", 0.5079, 0.5, 0.0696], ["O", "2c", 0.2453, 0.2101, 0.2142], ["O", "2c", 0.3023, 0.2936, 0.7172], ["O", "2c", 0.7443, 0.2086, 0.2739], ["O", "2c", 0.8075, 0.2943, 0.7751]]}}, "values": {"formation_energy_eV_per_atom": -2.885, "energy_above_hull_meV_per_atom": 13, "cohesive_energy_eV_per_atom": 5.86, "band_gap_eV": 0.66, "density_g_per_cm3": 7.99, "volume_Å3_per_atom": 11.75, "magnetic_order": "ferromagnetic", "kind_of_order_is_decided_in_this_method": false, "net_moment_μB_per_formula_unit": 6.0, "formation_energy_with_spin_orbit_eV_per_atom": -2.891, "band_gap_with_spin_orbit_eV": 0.52, "dimensions_of_bonding": 3, "is_polar": true, "nearest_neighbours_Å": {"Ga–O": 1.97, "Am–O": 2.37, "La–O": 2.42}, "neighbours": {"La1 and La2": "9 O at 2.42 to 2.99 Å [1 more O at 3.08 to 3.09 Å]", "La3": "10 O at 2.42 to 3.09 Å [2 more O at 3.19 Å]", "Ga1 and Ga2": "6 O at 1.97 to 1.99 Å [GaO₆ octahedron]", "Am": "9 O (8 at 2.37 to 2.69 and 1 at 3.03 Å) [1 more O at 3.15 Å]", "O1": "2 Ga at 1.99 Å (159° apart) and 4 La (2 at 2.43 to 2.56 and 2 at 2.99 to 3.08 Å)", "O2": "2 Ga at 1.99 Å (159° apart) and 3 La (1 at 2.42, 1 at 2.58 and 1 at 2.98 Å)", "O3 and O6": "2 Ga at 1.97 to 1.98 Å (155 to 158° apart), 1 Am at 2.37 to 2.64 Å and 2 La (1 at 2.44 to 2.57 and 1 at 2.75 to 3.00 Å)", "O4": "2 Ga at 1.97 Å (159° apart), 1 La at 2.42 Å and 2 Am at 2.52 and 3.03 Å", "O5 and O8": "2 Ga at 1.98 to 1.99 Å (156 to 158° apart), 2 La at 2.44 to 2.74 Å and 1 Am at 2.41 to 2.69 Å", "O7": "2 Ga at 1.97 and 1.98 Å (156° apart) and 3 La (1 at 2.42, 1 at 2.68 and 1 at 2.75 Å)"}, "shortest_distances_of_other_pairs_Å": {"Ga–Am": 3.22, "La–Ga": 3.24, "La–La": 3.82, "La–Am": 3.83, "Ga–Ga": 3.86}, "lowest_mixture_of_other_formulas": [{"formula": "LaGaO3", "space_group": "Pnma", "share_of_atoms": 0.75, "formation_energy_eV_per_atom": -2.966, "structure_is_from": "the Materials Project"}, {"formula": "Ga5Am3O12", "space_group": "Ia-3d", "share_of_atoms": 0.167, "formation_energy_eV_per_atom": -2.564, "structure_is_by_analogy": true}, {"formula": "GaAm3O6", "space_group": "Cmc2_1", "share_of_atoms": 0.083, "formation_energy_eV_per_atom": -2.955, "structure_is_by_analogy": true}], "energy_above_that_mixture_meV_per_atom": 13}, "notes_on_the_results": {"notes": ["Through its 9 O, La1 shares faces with 2 Ga, edges with 4 La, 6 Ga and 2 Am, and corners with 6 La. Through its 9 O, La2 shares faces with 2 Ga, edges with 6 La and 6 Ga, and corners with 2 La and 4 Am. Through its 10 O, La3 shares faces with 4 Ga and 2 Am, edges with 2 La, 4 Ga and 2 Am, and corners with 8 La. Through its 6 O, Ga1 shares faces with 2 La, edges with 4 La and 2 Am, and corners with 6 Ga (Ga–O–Ga 155 to 159°). Through its 6 O, Ga2 shares faces with 2 La and 1 Am, edges with 4 La and 1 Am, and corners with 6 Ga (Ga–O–Ga 156 to 159°). Through its 9 O, Am shares faces with 2 La and 2 Ga, edges with 4 La and 6 Ga, and corners with 4 La and 2 Am.", "The formation energy is relative to double hcp La, α-Ga, distorted double hcp Am (antiferromagnetic in r²SCAN, unlike the real metal) and O₂ molecules.", "Another structure of this formula, one built by analogy with a form of La₃NdGa₄O₁₂, in space group C2, lies 4 meV per atom above the crystal, which counts as a tie, and has nearly the same volume.", "The relaxed crystal is itself among the listed phases, one built by analogy with a form of La₃NdGa₄O₁₂.", "The magnetic order is undecided, since the lowest states are too close to rank with confidence.", "Whether the band gap is direct is left open, since the calculated cell is nearly 2 copies of a smaller one, whose bands it folds together. r²SCAN puts the filled 5f levels of americium too high and the empty ones too low, so the real gap may be much wider than r²SCAN's, as it was by 1.5 to 2 eV in our tests of three dioxides.", "Spin–orbit coupling changes the gap by at most a third, and on average narrows the direct gaps by under a third of the least one, so the bands are taken not to be inverted by it."]}, "run_times": {"relaxation_and_ground_state": ["r²SCAN single point (20 atoms, 36 k-points, spin-polarised): 2.1 min on 4 vCPUs (Intel Xeon).", "r²SCAN single point, 19 runs (spin-polarised): from 19 s (20 atoms, 72 k-points, light settings) to 2.6 min (40 atoms, 100 k-points) on 16 vCPUs, summing to 21 min.", "r²SCAN relaxation (20 atoms, 90 k-points, spin-polarised, 7 steps): 6.7 min on 16 vCPUs (Intel Xeon).", "r²SCAN single point with band energies, 3 runs (20 atoms, spin-polarised): from 62 s (60 k-points, bands at 16 k-points) to 4.3 min (200 k-points, bands at 188 k-points) on 16 vCPUs, summing to 6.6 min.", "r²SCAN+SOC single point with band energies, 2 runs (20 atoms, 60 k-points): 5.8 min (bands at 16 k-points) and 17 min (with a search for the band edges over many further k-points) on 16 vCPUs (Intel Xeon).", "Together these used 15 vCPU-hours."]}}